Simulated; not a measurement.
{"formula": "Sb2Te2Se", "space_group": "R-3m", "property": "point defect", "of": {"defect": "F on Se's site"}, "method": {"name": "HSE06 supercell at one k-point, with the atoms held where r²SCAN+rVV10 left them after a search in PBEsol, and corrected for its size", "program": "VASP 6.6.1, with our DFT code for the band gap and the permittivities, and pydefect 0.10.1 for the correction", "known_error": "Twenty donors' levels were 0.13 eV from measured ones on average, but the eight deeper than 0.1 eV were 0.3 off and the worst 1.2."}, "notes": ["A DX centre isn't ruled out, since the search has missed that deep state of charge −1 in other such donors. Only the nearest neighbours are listed, so longer bonds may be left out.", "A shallow level's depth isn't the hybrid's own, since the model takes its mass and permittivity from the study in r²SCAN.", "The remaining notes are on the crystal's structure and ground state.", "The ground state's two gaps alone don't show whether spin–orbit coupling has inverted the bands.", "Without spin–orbit coupling, a narrow gap in r²SCAN+rVV10 of a compound of Sb, Te, Hg or Tl can be too wide as well as too narrow.", "With spin–orbit coupling a gap in r²SCAN+rVV10 is usually too narrow, unless the bands are inverted, so it needn't be nearer the real one than the gap without."], "caution": "Some of these results are doubtful; see the notes after them.", "structure": {"cell": {"a": 4.199, "c": 30.499}, "sites": [["Sb", "6c", 0, 0, 0.3919], ["Te", "6c", 0, 0, 0.218], ["Se", "3a", 0, 0, 0]], "relaxed_in": "r²SCAN+rVV10", "starting_structure": "a measured one from the Crystallography Open Database"}, "values": {"host_band_gap_eV": 0.35, "stable_charges": [1, 0], "further_charges_may_be_stable": true, "transition_levels": [{"charges": "+1/0", "above_valence_band_eV": 0.35, "below_conduction_band_eV": 0.0, "kind": "shallow donor"}]}, "ground_state": {"method": "r²SCAN+rVV10", "program": "our DFT code", "energy_above_hull_meV_per_atom": 0, "magnetic_order": "none"}, "notes_on_the_results": {"notes": ["Charges from +1 to −1 were calculated, in a supercell of 50 atoms whose images lie 11.1 Å apart. There, at one mean-value k-point, away from Γ, VASP relaxed ten defect structures with PBEsol, and then, with r²SCAN+rVV10, the best at each charge that the defect held. A relaxation stops, often at its first step in the second functional, once it is predicted to gain under 4 meV more in the first or 8 meV in the second, and that gain is counted. One that runs out of steps may have up to 50 meV left. The size correction (after Kumagai and Oba) uses a static permittivity of 20 to 151 by axis, from our DFT code's perturbation theory with r²SCAN. That functional gives this crystal a direct gap of only 0.21 eV, so the permittivity is a rough one, from a coarse k-mesh that avoids the points of high symmetry.", "VASP then ran HSE06 on three of the defect's structures and on the perfect cell, with the atoms held. Those are the states that were stable in r²SCAN or might become so, and the hybrid hasn't tested any other charge. The valence-band top is the perfect cell's highest level, moved by r²SCAN's step from its k-point to the true top, and the gap of 0.3 eV is HSE06's by our DFT code. These values leave out spin–orbit coupling, which narrows the ground state's gap by 0.11 eV.", "As the Fermi level rises through the gap, the defect's charge goes from +1 to 0. (+1/0) is shallow: no deeper state of its electron was found, and a hydrogen-like model with a calculated band mass of 0.14 free-electron masses binds it by under 0.01 eV. No negative state was found to be stable in the gap (though the crossing (+1/−1) lies only 0.09 eV inside the conduction band).", "Counting from the valence-band top, the study from r²SCAN+rVV10's energies, in the same gap, has (+1/0) shallow, under 0.01 eV from the conduction-band bottom by a hydrogen-like model.", "At a charge of +1, it has 3 Sb at 2.30 to 2.68 Å, where Se had 6 Sb at 3.01 Å, and lies 0.8 Å off the site.", "In HSE06 some of the charge is in a band at a charge of 0, so that state is left out.", "These further numbers aren't settled. A state at a charge of 0 isn't counted, since some of the charge is in a band. If it is counted, then by HSE06's own states, at +1, 0 and −1, (+1/0) lies 0.28 eV inside the conduction band. The energy of so spread an electron depends on the cell. At its one k-point, the perfect crystal's lowest empty level lies 0.41 eV above the conduction-band bottom, and the electron gains up to 0.08 eV by exchange with itself.", "The remaining notes are on the crystal's structure and ground state.", "Learned potentials relaxed some other structures of this formula and put them higher, and DFT didn't calculate them, so one may still be lower."]}, "run_times": {"this_property": ["Our DFT code, r²SCAN single point, 2 runs (5 atoms): 6 s (100 k-points) and 8 s (338 k-points) on 4 vCPUs (AMD EPYC).", "Our DFT code, r²SCAN single point with band energies, 4 runs (5 atoms): from 3 s (121 k-points, bands at 4 k-points) to 10 s (169 k-points, bands at 88 k-points) on 4 vCPUs (AMD EPYC), summing to 22 s.", "Our DFT code, HSE06 single point with band energies, 4 runs (5 atoms, 100 k-points): from 37 s (bands at 3 k-points) to 56 s (bands at 4 k-points) on 16 vCPUs (AMD EPYC), summing to 3.1 min.", "Our DFT code, r²SCAN DFPT permittivity and Born charges with their ground state (5 atoms, 64 k-points): 3.5 min on 4 vCPUs (AMD EPYC).", "Our DFT code, r²SCAN DFPT Γ-point phonons with their ground state (5 atoms, 64 k-points): 4.2 min on 4 vCPUs (AMD EPYC).", "pydefect, finite-size charge corrections, 11 runs: 2 to 4 s each on 4 vCPUs, summing to 28 s.", "Its runs, timed or not, include those on the perfect crystal, and the semilocal search for the defect's structures."]}}